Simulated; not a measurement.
{"formula": "TiRhIrCu", "space_group": "Pmmm", "property": "electric field gradients and quadrupole couplings", "method": {"name": "r²SCAN", "program": "dft", "known_error": "These runs use the DFT code's usual PAW data, as the ground state did."}, "notes": ["The gradients are for atoms at rest. Vzz is the tensor's principal value of largest size. A coupling is the size of eQVzz/h, for the isotope's tabulated quadrupole moment Q (Stone, IAEA, INDC(NDS)-0833, 2021).", "Spin–orbit coupling is left out, which can move the gradients at and beside Ir. In our tests it moved some heavy elements' by next to nothing, and Bi's in Bi₂Se₃ by over half.", "The gradients are those of the magnetic state, whose order, uneven filling of the orbitals or slight distortion can give a site a gradient or an asymmetry that the structure's symmetry forbids. Where it makes a site's atoms differ, the largest is given. An NQR line leaves out the hyperfine field of that order, which would split it."], "caution": "Some of these results are doubtful; see the notes after them.", "structure": {"cell": {"a": 3.529, "b": 3.914, "c": 3.928}, "sites": [["Ti", "1a", 0, 0, 0], ["Rh", "1f", 0.5, 0.5, 0], ["Ir", "1d", 0.5, 0, 0.5], ["Cu", "1g", 0, 0.5, 0.5]], "relaxed_in": "r²SCAN", "starting_structure": "a calculated one from the Alexandria database"}, "values": {"sites": {"Ti": {"Vzz_1e21_V_per_m2": 1.53, "asymmetry": 0.92, "isotope": "49Ti", "quadrupole_coupling_size_MHz": 9.13, "highest_NQR_line_MHz": 1.78}, "Rh": {"Vzz_1e21_V_per_m2": -6.44, "asymmetry": 0.42}, "Ir": {"Vzz_1e21_V_per_m2": -13.6, "asymmetry": 0.88, "Vzz_axis": "along b", "isotope": "191Ir", "quadrupole_coupling_size_MHz": 269, "highest_NQR_line_MHz": 151}, "Cu": {"Vzz_1e21_V_per_m2": -1.75, "asymmetry": 0.51, "isotope": "63Cu", "quadrupole_coupling_size_MHz": 9.32, "highest_NQR_line_MHz": 4.85}}}, "ground_state": {"method": "r²SCAN", "program": "dft", "energy_above_hull_meV_per_atom": 49, "magnetic_order": "ferromagnetic", "kind_of_order_is_decided_in_this_method": false}, "notes_on_the_results": {"notes": ["By Löwdin's projections in the DFT code, Ir's d orbitals hold 8.10 electrons, and dxy + dx²−y² − (dxz + dyz)/2 − dz² is −0.01, with z along the axis of Vzz. These counts move charge from anions to cations, so they compare only between sites with like neighbours, and to about 0.03 electron. A positive imbalance makes Vzz more positive, but uneven p orbitals, which aren't counted, often outweigh it.", "The gradient at Ir is less sure than the known error says.", "At Ti, Rh and Cu, a coarser mesh of k-points may change the gradient by up to a quarter, or by 0.04 × 10²¹ V/m² where it is small.", "Where the asymmetry is near 1, Vzz's sign and axis say little.", "The remaining notes are on the crystal's structure and ground state.", "The magnetic order is undecided, since the lowest states are too close to rank with confidence. DFT often gives a metal weak moments that the real one lacks, so this one's may not be real."]}, "run_times": {"this_property": ["r²SCAN single point with electric field gradients (4 atoms, 17,600 k-points, spin-polarised): 2.6 min on 16 vCPUs (Intel Xeon).", "r²SCAN single point with electric field gradients on a coarser k-mesh as a check (4 atoms, 7,140 k-points, spin-polarised): 79 s on 16 vCPUs (Intel Xeon).", "r²SCAN single point (4 atoms, 3,744 k-points, spin-polarised): 70 s on 16 vCPUs (AMD EPYC).", "Together these used 82 vCPU-minutes."]}}